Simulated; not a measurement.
{"formula": "KZn13", "space_group": "Fm-3c", "property": "relaxed structure and formation energy", "method": {"name": "r²SCAN", "program": "dft", "known_error": "On alloys and other crystals with few anions or none in our tests, it missed measured formation enthalpies by 0.05 eV per atom and volumes by 1.5% on average. Its competing phases and elements may have used any of our builds. Put on one zero, their energies agreed within 0.13 meV per atom in nine of ten, but about one magnetic run in fifty ended in another state."}, "notes": ["A learned potential took the relaxation's first steps, and DFT finished it. No distortion of lower symmetry was looked for, except any that an order of spins or orbitals brings, so the crystal may be unstable against one.", "The hull is built from a list of measured and predicted phases of these elements, in the same method. Most of those were relaxed by a learned potential and then loosely by DFT, which in a few left the potential's cell as it was.", "The states at the Fermi level are averaged over about 0.1 eV.", "A label such as Zn1 counts that element's sites, in the structure's order.", "The formation energy is relative to bcc K and hcp Zn.", "Our list of phases has no other structure of this formula, so none was compared."], "caution": "Some of these results are doubtful; see the notes after them.", "values": {"formation_energy_eV_per_atom": -0.105, "energy_above_hull_meV_per_atom": 0, "cohesive_energy_eV_per_atom": 1.53, "band_gap_eV": 0.0, "states_at_fermi_level_per_eV_per_atom": 0.12, "unenhanced_sommerfeld_coefficient_mJ_per_K2_per_mol_of_atoms": 0.29, "density_g_per_cm3": 6.59, "volume_Å3_per_atom": 16.0, "magnetic_order": "none", "dimensions_of_bonding": 3, "is_polar": false, "nearest_neighbours_Å": {"Zn–Zn": 2.56, "K–Zn": 3.53}, "neighbours": {"K": "24 Zn at 3.53 Å", "Zn1": "12 Zn at 2.62 Å [icosahedron]", "Zn2": "10 Zn at 2.56 to 2.88 Å and 2 K at 3.53 Å"}, "lowest_mixture_of_other_formulas": [{"formula": "KZn11", "space_group": "I4_1/amd", "share_of_atoms": 0.857, "formation_energy_eV_per_atom": -0.067, "structure_is_from": "Alexandria"}, {"formula": "Zn", "share_of_atoms": 0.143}], "energy_above_that_mixture_meV_per_atom": -47}, "measured": ["Measured at an unlisted temperature: a = 12.380 Å (Shoemaker et al., Acta Crystallographica 5, 637, 1952; COD 2310987). The relaxed volume is 5.5% smaller. In the measured cell, the relaxed fractional coordinates put every atom within 0.01 Å of its measured place.", "Measured: volume 16.94 Å³/atom (diffraction)."], "structure": {"cell": {"a": 12.147}, "sites": [["K", "8a", 0.25, 0.25, 0.25], ["Zn", "8b", 0, 0, 0], ["Zn", "96i", 0, 0.1187, 0.18]], "relaxed_in": "r²SCAN", "before_relaxation": {"source": "a measured one from the Crystallography Open Database", "space_group": "Fm-3c", "cell": {"a": 12.38}, "sites": [["K", "8a", 0.25, 0.25, 0.25], ["Zn", "8b", 0, 0, 0], ["Zn", "96i", 0, 0.1192, 0.1806]]}}, "notes_on_the_results": {"notes": ["Its volume ends 6% smaller than in the measured structure from which it began, which is beyond the usual error.", "The relaxed crystal is itself among the listed phases, one from the Materials Project, and the Materials Project or the COD lists a sample in its space group.", "No lower state came from starting with parallel spins."]}, "run_times": {"relaxation_and_ground_state": ["r²SCAN single point, 4 runs (28 atoms): from 12 s (4×4×4 k-mesh, light settings) to 24 s (4×4×4 k-mesh, spin-polarised, light settings) on 4 vCPUs (AMD EPYC), summing to 71 s.", "r²SCAN single point (28 atoms, 6×6×6 k-mesh): 9 s on 16 vCPUs (AMD EPYC).", "r²SCAN relaxation (28 atoms, 5×5×5 k-mesh, 4 steps): 12 s on 16 vCPUs (AMD EPYC).", "r²SCAN single point with band energies (28 atoms, 5×5×5 k-mesh, bands at 29 k-points): 16 s on 16 vCPUs (AMD EPYC).", "Together these used 15 vCPU-minutes."]}}